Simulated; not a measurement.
{"material": "Pm-3m ErMg(100) on P-31c Ti₆O(0001)", "family": "joints between two conductors", "design": {"substrate": "Ti6O", "film": "ErMg", "fit": 1}, "method": "One abrupt interface between two stoichiometric slabs in vacuum, at 0 K, with the film strained to the substrate. Indices are on the axes of each space group's standard setting. Each crystal was relaxed beforehand in r²SCAN+rVV10 in VASP. The learned potential PET-MAD ranked its faces and endings, and with D3 chose the arrangement, and but for magnetic metals and some other magnets set the film's thinning and inner displacements and each slab's far face, which DFT holds as they are. r²SCAN+rVV10 in our DFT code (PAW, 480 eV, dipole correction) relaxed up to 6 Å on each side of the interface, and the same atoms of each slab alone, for up to three pairs of endings. The values are those of the pair with the highest work of separation less the cost of its two cuts, which is the potential's less what the bare slabs gain in DFT.", "check_against_measurements": {"summary": "The works were compared with published values for 30 pairs. The 6 pairs of solid elements, whose values rest on estimated surface energies, were 0.27 J/m² off (root mean square), but the 24 of a metal on a carbide, nitride or boride, mostly measured as liquid drops and then raised by 28% (the median by which the solid metals' calculated surface energies exceed their liquids' measured surface tensions), were 1.3 J/m² too high on average, and their differences hardly beat predicting none (1.15 against 1.26 J/m²). The work functions of 41 faces, nearly all of elements, were 0.31 eV off, and 0.11 eV too low on average. Works between other compounds, and the distance, are unchecked. About a fifth of the library was added after this comparison: most of its magnets, ordered alloys and semimetals, every crystal of over 24 atoms, and those with Pr, Nd or a noble gas.", "properties": {"work of separation": {"bar": "missed, with an error in a change of 1.18 J/m², against a bar of 0.45 and 1.44 for predicting no change", "least_change_taken_as_resolved": "1.45 J/m²"}, "contact potential": {"bar": "missed, with an error in a change of 0.41 eV, against a bar of 0.30 and 0.82 for predicting no change", "least_change_taken_as_resolved": "0.45 eV"}}}, "known_limit": "Where our DFT code holds a lanthanide's 4f shell in the core, it uses pslibrary's PAW files with an added f projector. That projector was set by agreement with VASP, so a repeat in VASP isn't wholly independent.", "warnings": ["The 4f electrons of Er are held in the core, as for a trivalent atom, by pslibrary's PAW files with an added f projector that was set by agreement with VASP.", "Nothing tests how far the two crystals would react in time, or whether this interface could be grown. Other faces, endings or oxygen contents can give very different values."], "substrate": {"formula": "Ti6O", "space_group": "P-31c", "lattice_lengths_A": [5.097, 5.097, 9.437], "face": "(0001)", "cells_in_the_ending": 1, "outer_planes_before_relaxing": "Ti₃, Ti₃ at 2.2 Å", "on_the_relaxed_bare_face": "each element's outermost atom lies at a depth of 0.0 Å for Ti and 3.4 Å for O", "bare_work_function_eV": 4.66}, "film": {"formula": "ErMg", "space_group": "Pm-3m", "lattice_lengths_A": [3.749, 3.749, 3.749], "face": "(100)", "cells_in_the_ending": 1, "outer_planes_before_relaxing": "Er, Mg at 1.9 Å", "on_the_relaxed_bare_face": "each element's outermost atom lies at a depth of 0.0 Å for Er and 1.8 Å for Mg", "note": "The lattice lengths are the unstrained crystal's, and the bare levels the strained film's.", "bare_work_function_eV": 3.09}, "fit": "5 cells of ErMg(100) on 3 of Ti₆O(0001), with [011] along [11-20], in 67.5 Å² and 103 atoms; the film is strained by −0.1% and −3.9% in the plane and +2.8% along its normal", "values": {"work_of_separation_J_per_m2": 2.95, "shortest_distance_across_A": 2.79, "contact_potential_eV": -1.56}, "standard_errors": {}, "definitions": {"work_of_separation_J_per_m2": "The energy to part the interface into two relaxed slabs, with the film still strained.", "shortest_distance_across_A": "The shortest distance between an atom of the substrate and one of the film.", "contact_potential_eV": "The film's work function less the substrate's, on the bare faces that join."}, "search": ["the learned potential PET-MAD, with D3's dispersion, relaxed 32 placings of 4 pairs of endings, and has a work of separation of 3.00 J/m² for this one", "Ti₆O ends, before relaxing and in one cell of its face, in Ti₃, Ti₃ at 2.2 Å", "ErMg ends, before relaxing and in one cell of its face, in Er, Mg at 1.9 Å", "the potential has no spin, and was given Y in place of Er"], "other_endings": ["in the same DFT with Ti₆O ending in O, Ti₃ at 1.2 Å, which ranks 0.26 J/m² behind: contact potential −1.01 eV and work of separation 2.68 J/m², with a bare work function of 4.10 eV for Ti₆O and Er–O nearest across (its joined cell's furthest atom, of O, moved 0.32 Å)", "in the same DFT with ErMg ending in Mg, Er at 1.9 Å, which ranks 0.73 J/m² behind: contact potential −1.16 eV and work of separation 2.25 J/m², with a bare work function of 3.50 eV for ErMg and Mg–Ti nearest across (its joined cell's furthest atom, of Mg, moved 0.18 Å)"], "bonding": "shortest distance across 2.79 Å (Er–Ti, the film's atom first); contacts within 1.17 times their covalent radii and 0.7 Å of both atoms' shortest: Er–Ti 19.3 per nm² at 2.79–3.39 Å", "structure": {"cell_A": [[5.097, 0.0, 0.0], [-2.549, 13.243, 0.0], [0.0, 0.0, 43.2]], "symbols": "O Ti Ti Ti Ti Ti Ti O Ti Ti Ti Ti Ti Ti O Ti Ti Ti Ti Ti Ti O Ti Ti Ti Ti Ti Ti O Ti Ti Ti Ti Ti Ti O Ti Ti Ti Ti Ti Ti O Ti Ti Ti Ti Ti Ti O Ti Ti Ti Ti Ti Ti O Ti Ti Ti Ti Ti Ti Mg Er Mg Er Mg Er Mg Er Mg Er Mg Er Mg Er Mg Er Mg Er Mg Er Mg Er Mg Er Mg Er Mg Er Mg Er Mg Er Mg Er Mg Er Mg Er Mg Er", "substrate_atoms": 63, "positions_from_the_learned_potential_A": [[2.54, 1.47, 7.0], [3.36, 2.89, 8.01], [3.37, 0.05, 8.01], [0.9, 1.46, 8.0], [4.25, 1.48, 10.23], [-0.84, 4.4, 10.23], [1.68, 2.94, 10.23], [-0.0, 2.94, 11.45], [0.83, 1.48, 12.68], [0.85, 4.4, 12.68], [3.42, 2.95, 12.68], [1.73, 2.94, 14.94], [1.7, 0.03, 14.93], [4.23, 1.5, 14.93], [2.56, 1.5, 16.16], [3.34, 2.95, 17.45], [3.46, 0.04, 17.31], [0.88, 1.5, 17.37], [4.27, 1.46, 19.57], [4.21, 4.47, 19.76], [1.59, 2.93, 19.89], [-0.0, 5.88, 7.0], [0.82, 7.31, 8.01], [0.82, 4.46, 8.01], [3.45, 5.88, 8.0], [1.7, 5.9, 10.23], [1.71, 8.81, 10.23], [-0.87, 7.35, 10.23], [2.55, 7.36, 11.45], [3.38, 5.9, 12.68], [3.39, 8.81, 12.68], [0.87, 7.36, 12.68], [-0.84, 7.34, 14.93], [-0.83, 4.43, 14.94], [1.68, 5.87, 14.92], [0.02, 5.88, 16.15], [0.89, 7.35, 17.34], [0.81, 4.41, 17.43], [3.44, 5.87, 17.35], [1.74, 5.9, 19.49], [1.69, 8.76, 19.73], [-0.81, 7.37, 19.46], [2.54, 10.3, 7.0], [-1.73, 11.72, 8.01], [3.37, 8.88, 8.01], [0.9, 10.29, 8.0], [-0.84, 10.31, 10.23], [-0.84, 13.22, 10.23], [1.68, 11.77, 10.23], [-0.0, 11.77, 11.45], [0.83, 10.31, 12.68], [0.85, 13.22, 12.68], [-1.68, 11.78, 12.68], [1.71, 11.75, 14.95], [1.71, 8.85, 14.95], [-0.86, 10.29, 14.96], [2.53, 10.31, 16.19], [-1.67, 11.74, 17.37], [-1.71, 8.87, 17.41], [0.85, 10.3, 17.46], [-1.0, 10.32, 19.9], [-0.77, 13.24, 19.44], [1.73, 11.86, 19.58], [1.25, 13.2, 36.2], [-1.3, 13.2, 34.16], [1.25, 13.21, 32.16], [-1.3, 13.21, 30.2], [1.25, 13.21, 28.27], [-1.31, 13.2, 26.3], [1.24, 13.2, 24.34], [-1.34, 13.22, 22.21], [3.8, 5.26, 36.2], [1.25, 5.26, 34.16], [3.8, 5.26, 32.16], [1.25, 5.26, 30.2], [3.8, 5.26, 28.27], [1.25, 5.26, 26.3], [3.8, 5.26, 24.33], [1.23, 5.23, 22.27], [1.25, 2.61, 36.2], [3.8, 2.61, 34.16], [1.25, 2.61, 32.16], [3.8, 2.61, 30.2], [1.25, 2.61, 28.27], [3.79, 2.61, 26.31], [1.25, 2.6, 24.32], [3.78, 2.62, 22.29], [-1.3, 10.56, 36.2], [1.25, 10.56, 34.16], [-1.3, 10.56, 32.16], [1.25, 10.56, 30.2], [-1.3, 10.56, 28.27], [1.25, 10.56, 26.3], [-1.3, 10.56, 24.3], [1.24, 10.56, 22.26], [1.25, 7.91, 36.2], [-1.3, 7.91, 34.16], [1.25, 7.91, 32.16], [-1.3, 7.91, 30.2], [1.25, 7.91, 28.27], [-1.3, 7.91, 26.3], [1.25, 7.91, 24.33], [-1.31, 7.9, 22.25]], "relaxed_positions_A": [[2.54, 1.47, 7.0], [3.36, 2.89, 8.01], [3.37, 0.05, 8.01], [0.9, 1.46, 8.0], [4.25, 1.48, 10.23], [-0.84, 4.4, 10.23], [1.68, 2.94, 10.23], [-0.0, 2.94, 11.45], [0.83, 1.48, 12.68], [0.85, 4.4, 12.68], [3.42, 2.95, 12.68], [1.74, 2.95, 14.94], [1.69, 0.04, 14.92], [4.24, 1.5, 14.92], [2.56, 1.49, 16.16], [3.34, 2.96, 17.46], [3.47, 0.04, 17.32], [0.89, 1.51, 17.39], [4.27, 1.45, 19.56], [4.19, 4.46, 19.75], [1.56, 2.95, 19.84], [-0.0, 5.88, 7.0], [0.82, 7.31, 8.01], [0.82, 4.46, 8.01], [3.45, 5.88, 8.0], [1.7, 5.9, 10.23], [1.71, 8.81, 10.23], [-0.87, 7.35, 10.23], [2.55, 7.36, 11.45], [3.38, 5.9, 12.68], [3.39, 8.81, 12.68], [0.87, 7.36, 12.68], [-0.84, 7.34, 14.93], [-0.83, 4.42, 14.93], [1.69, 5.87, 14.92], [0.02, 5.88, 16.16], [0.9, 7.34, 17.36], [0.8, 4.39, 17.44], [3.45, 5.87, 17.38], [1.72, 5.87, 19.5], [1.68, 8.72, 19.71], [-0.82, 7.38, 19.47], [2.54, 10.3, 7.0], [-1.73, 11.72, 8.01], [3.37, 8.88, 8.01], [0.9, 10.29, 8.0], [-0.84, 10.31, 10.23], [-0.84, 13.22, 10.23], [1.68, 11.77, 10.23], [-0.0, 11.77, 11.45], [0.83, 10.31, 12.68], [0.85, 13.22, 12.68], [-1.68, 11.78, 12.68], [1.71, 11.74, 14.94], [1.7, 8.86, 14.95], [-0.86, 10.29, 14.95], [2.53, 10.3, 16.19], [-1.67, 11.74, 17.39], [-1.7, 8.88, 17.42], [0.86, 10.29, 17.49], [-1.04, 10.32, 19.84], [-0.79, 13.25, 19.43], [1.73, 11.89, 19.59], [1.24, 13.19, 35.99], [-1.31, 13.19, 33.94], [1.24, 13.19, 31.95], [-1.32, 13.19, 29.98], [1.23, 13.19, 28.06], [-1.31, 13.19, 26.17], [1.24, 13.18, 24.26], [-1.32, 13.17, 22.17], [3.78, 5.24, 35.99], [1.23, 5.24, 33.94], [3.78, 5.24, 31.95], [1.23, 5.24, 29.98], [3.78, 5.24, 28.06], [1.23, 5.24, 26.17], [3.78, 5.26, 24.27], [1.2, 5.2, 22.25], [1.24, 2.59, 35.99], [3.78, 2.59, 33.94], [1.24, 2.59, 31.95], [3.78, 2.59, 29.98], [1.23, 2.59, 28.06], [3.78, 2.6, 26.17], [1.22, 2.57, 24.25], [3.75, 2.61, 22.25], [-1.31, 10.54, 35.99], [1.23, 10.54, 33.94], [-1.31, 10.54, 31.95], [1.23, 10.54, 29.98], [-1.32, 10.54, 28.06], [1.23, 10.54, 26.18], [-1.33, 10.55, 24.24], [1.2, 10.52, 22.21], [1.24, 7.89, 35.99], [-1.31, 7.89, 33.94], [1.24, 7.89, 31.95], [-1.32, 7.89, 29.98], [1.23, 7.89, 28.06], [-1.32, 7.9, 26.17], [1.23, 7.88, 24.27], [-1.34, 7.92, 22.22]], "largest_force_eV_per_A": 0.036}, "run_times": ["structure search with the learned potential PET-MAD and D3 (103 atoms): 146 s on 16 vCPUs (AMD EPYC).", "r²SCAN+rVV10 relaxation of a slab in our DFT code, 7 runs (40 to 103 atoms): 63 to 479 s each on 16 vCPUs (AMD EPYC).", "r²SCAN+rVV10 single point of a slab in our DFT code, 7 runs (40 to 103 atoms): 66 to 699 s each on 16 vCPUs (AMD EPYC, Intel Xeon)."]}